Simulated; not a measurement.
{"material": "amorphous Ga₀.₈Sr₀.₂O₁.₄ on 4H-SiC", "family": "amorphous insulators on GaN and silicon carbide", "design": {"channel": "4H-SiC", "host": "Ga", "guest": "Sr", "share": 0.2, "nitrogen": 0}, "what": "one periodic stack of amorphous Ga₀.₈Sr₀.₂O₁.₄ and 4H-SiC(0001), with two interfaces", "formula": "Ga36Sr9C120H24O75Si120", "method": "Quenched from the melt with the learned potential PET-MAD, and partly relaxed in r²SCAN with the channel's inner planes held. The barriers use this stack's line-up, HSE06 edges for the channel, and dielectric-dependent PBE0 edges for the vibrating glass. The channel is two mirrored halves, whose backs are capped with hydrogen and face each other across a gap.", "check_against_measurements": {"summary": "Barriers for holes were compared with 18 photoemission values from three groups, mostly of simple oxides on GaN. A change of insulator within one group's values was 0.63 eV off, against 1.03 eV for predicting no change, but among the metal oxides alone it was hardly better than predicting no change. Barriers for electrons failed the same check (1.6 eV off, no better than no change), and oxynitrides, the interface's own dipole and the other properties are unchecked.", "properties": {"barrier for holes": {"bar": "missed, with an error in a change of 0.63 eV, where 0.5 was allowed and predicting no change gives 1.03", "least_change_taken_as_resolved": "0.65 eV"}}, "failed": {"barrier for electrons": "an error in a change of 1.63 eV, against a bar of 0.50 and 1.60 for predicting no change"}}, "known_limit": "Against 12 measured cases on GaN and SiC, ten of this method's conduction edges were within about 0.8 eV, as often high as low. MgO's was about 3 eV too low, and that of an oxide of Al and Ti 1.5 eV too high. So a change in the barrier for electrons between insulators was no better than predicting none.", "caveats": ["By our own rule, a cell is partly crystallised if its cations' strongest Bragg peak is over half a perfect crystal's. Glassy ones have 0.15 to 0.4 of it, and some lie between.", "The hybrid's gaps of these glasses can miss those of real films by about 2 eV either way. Silica's is 9.9 eV against a measured 8.9 (Afanas'ev and Stesmans, 2000), and MgO's barriers on GaN are 2.3 eV for holes and 0.1 for electrons, against a measured 1.2 and 2.8 (Supardan and colleagues, 2019)."], "quench_ps": 13.8, "partly_crystallised": false, "strongest_bragg_peak_of_the_cations": 0.178, "barriers_ev": {"electrons": -1.199, "holes": 3.219}, "r2scan_gap_at_one_k_point_ev": 1.423, "largest_force_left_ev_angstrom": 0.107, "structure_from_learned_potential": {"lattice_angstrom": [[9.228, 5.328, 0.0], [-9.228, 5.328, 0.0], [0.0, 0.0, 46.533]], "sites_fractional": [["Si", 0.0035, 0.5037, 0.5899], ["Si", 0.1671, 0.8337, 0.5883], ["Si", 0.0003, 0.0012, 0.5897], ["Si", 0.1693, 0.3351, 0.589], ["Si", 0.3365, 0.6674, 0.5893], ["Si", 0.3389, 0.1694, 0.5889], ["Si", 0.5008, 0.501, 0.5875], ["Si", 0.671, 0.8351, 0.5896], ["Si", 0.4994, 0.9988, 0.5886], ["Si", 0.6673, 0.3341, 0.5886], ["Si", 0.8374, 0.6683, 0.5902], ["Si", 0.839, 0.1729, 0.5893], ["C", 0.1695, 0.6679, 0.5756], ["C", 0.3338, 0.0004, 0.5752], ["C", 0.1689, 0.1673, 0.5763], ["C", 0.3348, 0.5017, 0.5752], ["C", 0.5026, 0.8332, 0.5757], ["C", 0.5025, 0.3353, 0.5744], ["C", 0.6705, 0.6677, 0.5759], ["C", 0.8358, 0.0036, 0.5757], ["C", 0.6678, 0.1668, 0.5759], ["C", 0.8364, 0.5018, 0.5763], ["C", 0.0009, 0.8346, 0.5755], ["C", 0.0043, 0.3382, 0.5754], ["Si", 0.167, 0.6665, 0.535], ["Si", 0.3332, 0.0001, 0.5348], ["Si", 0.1667, 0.1665, 0.5353], ["Si", 0.3332, 0.5004, 0.5347], ["Si", 0.5005, 0.8332, 0.5351], ["Si", 0.5004, 0.3335, 0.5345], ["Si", 0.6678, 0.667, 0.5351], ["Si", 0.8337, 0.0007, 0.5352], ["Si", 0.6668, 0.1665, 0.5351], ["Si", 0.834, 0.5006, 0.5353], ["Si", 0.9998, 0.8335, 0.535], ["Si", 0.0007, 0.3344, 0.535], ["C", 0.1667, 0.5, 0.5214], ["C", 0.3333, 0.8333, 0.5214], ["C", 0.1667, 1.0, 0.5214], ["C", 0.3333, 0.3333, 0.5214], ["C", 0.5, 0.6667, 0.5214], ["C", 0.5, 0.1667, 0.5214], ["C", 0.6667, 0.5, 0.5214], ["C", 0.8333, 0.8333, 0.5214], ["C", 0.6667, 1.0, 0.5214], ["C", 0.8333, 0.3333, 0.5214], ["C", 0.0, 0.6667, 0.5214], ["C", 0.0, 0.1667, 0.5214], ["Si", 0.1667, 0.5, 0.4807], ["Si", 0.3333, 0.8333, 0.4807], ["Si", 0.1667, 1.0, 0.4807], ["Si", 0.3333, 0.3333, 0.4807], ["Si", 0.5, 0.6667, 0.4807], ["Si", 0.5, 0.1667, 0.4807], ["Si", 0.6667, 0.5, 0.4807], ["Si", 0.8333, 0.8333, 0.4807], ["Si", 0.6667, 1.0, 0.4807], ["Si", 0.8333, 0.3333, 0.4807], ["Si", 0.0, 0.6667, 0.4807], ["Si", 0.0, 0.1667, 0.4807], ["C", 0.1667, 0.6667, 0.4671], ["C", 0.3333, 0.0, 0.4671], ["C", 0.1667, 0.1667, 0.4671], ["C", 0.3333, 0.5, 0.4671], ["C", 0.5, 0.8333, 0.4671], ["C", 0.5, 0.3333, 0.4671], ["C", 0.6667, 0.6667, 0.4671], ["C", 0.8333, 0.0, 0.4671], ["C", 0.6667, 0.1667, 0.4671], ["C", 0.8333, 0.5, 0.4671], ["C", 0.0, 0.8333, 0.4671], ["C", 0.0, 0.3333, 0.4671], ["Si", 0.1667, 0.6667, 0.4266], ["Si", 0.3333, 0.0, 0.4266], ["Si", 0.1667, 0.1667, 0.4266], ["Si", 0.3333, 0.5, 0.4266], ["Si", 0.5, 0.8333, 0.4266], ["Si", 0.5, 0.3333, 0.4266], ["Si", 0.6667, 0.6667, 0.4266], ["Si", 0.8333, 0.0, 0.4266], ["Si", 0.6667, 0.1667, 0.4266], ["Si", 0.8333, 0.5, 0.4266], ["Si", 0.0, 0.8333, 0.4266], ["Si", 0.0, 0.3333, 0.4266], ["C", 1.0, 0.5, 0.4132], ["C", 0.1667, 0.8333, 0.4132], ["C", 0.0, 0.0, 0.4132], ["C", 0.1667, 0.3333, 0.4132], ["C", 0.3333, 0.6667, 0.4132], ["C", 0.3333, 0.1667, 0.4132], ["C", 0.5, 0.5, 0.4132], ["C", 0.6667, 0.8333, 0.4132], ["C", 0.5, 1.0, 0.4132], ["C", 0.6667, 0.3333, 0.4132], ["C", 0.8333, 0.6667, 0.4132], ["C", 0.8333, 0.1667, 0.4132], ["Si", 1.0, 0.5, 0.3725], ["Si", 0.1667, 0.8333, 0.3725], ["Si", 0.0, 0.0, 0.3725], ["Si", 0.1667, 0.3333, 0.3725], ["Si", 0.3333, 0.6667, 0.3725], ["Si", 0.3333, 0.1667, 0.3725], ["Si", 0.5, 0.5, 0.3725], ["Si", 0.6667, 0.8333, 0.3725], ["Si", 0.5, 1.0, 0.3725], ["Si", 0.6667, 0.3333, 0.3725], ["Si", 0.8333, 0.6667, 0.3725], ["Si", 0.8333, 0.1667, 0.3725], ["C", 0.1667, 0.6667, 0.3589], ["C", 0.3333, 0.0, 0.3589], ["C", 0.1667, 0.1667, 0.3589], ["C", 0.3333, 0.5, 0.3589], ["C", 0.5, 0.8333, 0.3589], ["C", 0.5, 0.3333, 0.3589], ["C", 0.6667, 0.6667, 0.3589], ["C", 0.8333, 0.0, 0.3589], ["C", 0.6667, 0.1667, 0.3589], ["C", 0.8333, 0.5, 0.3589], ["C", 0.0, 0.8333, 0.3589], ["C", 0.0, 0.3333, 0.3589], ["H", 0.1667, 0.6667, 0.3359], ["H", 0.3333, 0.0, 0.3359], ["H", 0.1667, 0.1667, 0.3359], ["H", 0.3333, 0.5, 0.3359], ["H", 0.5, 0.8333, 0.3359], ["H", 0.5, 0.3333, 0.3359], ["H", 0.6667, 0.6667, 0.3359], ["H", 0.8333, 0.0, 0.3359], ["H", 0.6667, 0.1667, 0.3359], ["H", 0.8333, 0.5, 0.3359], ["H", 0.0, 0.8333, 0.3359], ["H", 0.0, 0.3333, 0.3359], ["Si", 0.9975, 0.5037, 0.9994], ["Si", 0.1682, 0.8385, 0.9992], ["Si", 0.0046, 0.0079, 0.0003], ["Si", 0.166, 0.3382, 0.0001], ["Si", 0.3321, 0.6702, 0.0004], ["Si", 0.3343, 0.1728, 0.0013], ["Si", 0.4984, 0.5045, 0.9964], ["Si", 0.669, 0.8385, 1.0], ["Si", 0.4997, 0.0065, 0.9996], ["Si", 0.6657, 0.338, 0.9997], ["Si", 0.8346, 0.6735, 0.0004], ["Si", 0.8326, 0.1689, 0.9995], ["C", 0.1649, 0.6698, 0.0132], ["C", 0.3341, 0.0038, 0.0137], ["C", 0.1676, 0.1731, 0.0139], ["C", 0.334, 0.504, 0.0131], ["C", 0.5007, 0.8387, 0.0123], ["C", 0.5012, 0.3405, 0.0129], ["C", 0.6649, 0.6694, 0.0128], ["C", 0.8349, 0.0041, 0.0136], ["C", 0.6661, 0.1703, 0.0133], ["C", 0.8328, 0.5045, 0.013], ["C", 0.0024, 0.8389, 0.0135], ["C", 0.9983, 0.3369, 0.0132], ["Si", 0.166, 0.6669, 0.0539], ["Si", 0.3336, 0.0004, 0.0541], ["Si", 0.1666, 0.1678, 0.0543], ["Si", 0.3339, 0.5005, 0.0537], ["Si", 0.5002, 0.8343, 0.0537], ["Si", 0.5005, 0.3354, 0.0536], ["Si", 0.6658, 0.6666, 0.0536], ["Si", 0.8337, 0.0006, 0.054], ["Si", 0.6663, 0.1671, 0.0539], ["Si", 0.8333, 0.5007, 0.0539], ["Si", 0.0005, 0.8343, 0.054], ["Si", 0.9997, 0.334, 0.0539], ["C", 0.1667, 0.5, 0.0675], ["C", 0.3333, 0.8333, 0.0675], ["C", 0.1667, 1.0, 0.0675], ["C", 0.3333, 0.3333, 0.0675], ["C", 0.5, 0.6667, 0.0675], ["C", 0.5, 0.1667, 0.0675], ["C", 0.6667, 0.5, 0.0675], ["C", 0.8333, 0.8333, 0.0675], ["C", 0.6667, 1.0, 0.0675], ["C", 0.8333, 0.3333, 0.0675], ["C", 0.0, 0.6667, 0.0675], ["C", 0.0, 0.1667, 0.0675], ["Si", 0.1667, 0.5, 0.1082], ["Si", 0.3333, 0.8333, 0.1082], ["Si", 0.1667, 1.0, 0.1082], ["Si", 0.3333, 0.3333, 0.1082], ["Si", 0.5, 0.6667, 0.1082], ["Si", 0.5, 0.1667, 0.1082], ["Si", 0.6667, 0.5, 0.1082], ["Si", 0.8333, 0.8333, 0.1082], ["Si", 0.6667, 1.0, 0.1082], ["Si", 0.8333, 0.3333, 0.1082], ["Si", 0.0, 0.6667, 0.1082], ["Si", 0.0, 0.1667, 0.1082], ["C", 0.1667, 0.6667, 0.1218], ["C", 0.3333, 0.0, 0.1218], ["C", 0.1667, 0.1667, 0.1218], ["C", 0.3333, 0.5, 0.1218], ["C", 0.5, 0.8333, 0.1218], ["C", 0.5, 0.3333, 0.1218], ["C", 0.6667, 0.6667, 0.1218], ["C", 0.8333, 0.0, 0.1218], ["C", 0.6667, 0.1667, 0.1218], ["C", 0.8333, 0.5, 0.1218], ["C", 0.0, 0.8333, 0.1218], ["C", 0.0, 0.3333, 0.1218], ["Si", 0.1667, 0.6667, 0.1623], ["Si", 0.3333, 0.0, 0.1623], ["Si", 0.1667, 0.1667, 0.1623], ["Si", 0.3333, 0.5, 0.1623], ["Si", 0.5, 0.8333, 0.1623], ["Si", 0.5, 0.3333, 0.1623], ["Si", 0.6667, 0.6667, 0.1623], ["Si", 0.8333, 0.0, 0.1623], ["Si", 0.6667, 0.1667, 0.1623], ["Si", 0.8333, 0.5, 0.1623], ["Si", 0.0, 0.8333, 0.1623], ["Si", 0.0, 0.3333, 0.1623], ["C", 1.0, 0.5, 0.1757], ["C", 0.1667, 0.8333, 0.1757], ["C", 0.0, 0.0, 0.1757], ["C", 0.1667, 0.3333, 0.1757], ["C", 0.3333, 0.6667, 0.1757], ["C", 0.3333, 0.1667, 0.1757], ["C", 0.5, 0.5, 0.1757], ["C", 0.6667, 0.8333, 0.1757], ["C", 0.5, 1.0, 0.1757], ["C", 0.6667, 0.3333, 0.1757], ["C", 0.8333, 0.6667, 0.1757], ["C", 0.8333, 0.1667, 0.1757], ["Si", 1.0, 0.5, 0.2164], ["Si", 0.1667, 0.8333, 0.2164], ["Si", 0.0, 0.0, 0.2164], ["Si", 0.1667, 0.3333, 0.2164], ["Si", 0.3333, 0.6667, 0.2164], ["Si", 0.3333, 0.1667, 0.2164], ["Si", 0.5, 0.5, 0.2164], ["Si", 0.6667, 0.8333, 0.2164], ["Si", 0.5, 1.0, 0.2164], ["Si", 0.6667, 0.3333, 0.2164], ["Si", 0.8333, 0.6667, 0.2164], ["Si", 0.8333, 0.1667, 0.2164], ["C", 0.1667, 0.6667, 0.23], ["C", 0.3333, 0.0, 0.23], ["C", 0.1667, 0.1667, 0.23], ["C", 0.3333, 0.5, 0.23], ["C", 0.5, 0.8333, 0.23], ["C", 0.5, 0.3333, 0.23], ["C", 0.6667, 0.6667, 0.23], ["C", 0.8333, 0.0, 0.23], ["C", 0.6667, 0.1667, 0.23], ["C", 0.8333, 0.5, 0.23], ["C", 0.0, 0.8333, 0.23], ["C", 0.0, 0.3333, 0.23], ["H", 0.1667, 0.6667, 0.253], ["H", 0.3333, 0.0, 0.253], ["H", 0.1667, 0.1667, 0.253], ["H", 0.3333, 0.5, 0.253], ["H", 0.5, 0.8333, 0.253], ["H", 0.5, 0.3333, 0.253], ["H", 0.6667, 0.6667, 0.253], ["H", 0.8333, 0.0, 0.253], ["H", 0.6667, 0.1667, 0.253], ["H", 0.8333, 0.5, 0.253], ["H", 0.0, 0.8333, 0.253], ["H", 0.0, 0.3333, 0.253], ["O", 0.2159, 0.8043, 0.8056], ["O", 0.9179, 0.2552, 0.6785], ["O", 0.8756, 0.5788, 0.8229], ["Ga", 0.3856, 0.4358, 0.7539], ["Ga", 0.7872, 0.4486, 0.7005], ["Ga", 0.1048, 0.4825, 0.8822], ["O", 0.7511, 0.2887, 0.8519], ["O", 0.1899, 0.6495, 0.7546], ["Ga", 0.9486, 0.7857, 0.7126], ["O", 0.0082, 0.5116, 0.626], ["O", 0.3725, 0.1015, 0.6965], ["O", 0.0056, 0.2799, 0.8774], ["Ga", 0.7087, 0.2113, 0.8145], ["Ga", 0.5546, 0.5464, 0.8606], ["O", 0.8192, 0.8023, 0.9131], ["O", 0.3241, 0.667, 0.9652], ["O", 0.6279, 0.3731, 0.6773], ["Ga", 0.9019, 0.0952, 0.6978], ["Sr", 0.4488, 0.1625, 0.8686], ["O", 0.7097, 0.2408, 0.9103], ["O", 0.1328, 0.8232, 0.7259], ["O", 0.3917, 0.8982, 0.8609], ["O", 0.4628, 0.7661, 0.8239], ["O", 0.6802, 0.8427, 0.9645], ["Ga", 0.8341, 0.8405, 0.645], ["O", 0.8173, 0.0894, 0.7346], ["O", 0.9639, 0.8561, 0.797], ["Ga", 0.3403, 0.9191, 0.7032], ["Ga", 0.2458, 0.8451, 0.763], ["Ga", 0.4646, 0.2987, 0.7021], ["O", 0.4867, 0.4896, 0.6228], ["O", 0.9933, 0.9932, 0.6249], ["O", 0.8482, 0.8833, 0.8448], ["Sr", 0.8089, 0.5262, 0.9264], ["O", 0.1629, 0.3466, 0.9648], ["O", 0.8196, 0.1618, 0.9646], ["Ga", 0.0254, 0.6909, 0.652], ["Ga", 0.1318, 0.3784, 0.7045], ["Ga", 0.835, 0.491, 0.8579], ["O", 0.5723, 0.7763, 0.7253], ["O", 0.6709, 0.3355, 0.9645], ["O", 0.3729, 0.3378, 0.6709], ["Ga", 0.8515, 0.8558, 0.9501], ["Sr", 0.2953, 0.2954, 0.927], ["Ga", 0.8402, 0.0018, 0.8138], ["O", 0.8181, 0.3009, 0.7832], ["O", 0.9974, 0.1544, 0.8016], ["O", 0.3562, 0.18, 0.6237], ["O", 0.2177, 0.7973, 0.6733], ["Sr", 0.6653, 0.1543, 0.6588], ["O", 0.7819, 0.934, 0.6766], ["O", 0.5263, 0.6343, 0.6713], ["O", 0.3916, 0.3796, 0.868], ["Ga", 0.5115, 0.3503, 0.6425], ["Sr", 0.4989, 0.6984, 0.929], ["O", 0.2555, 0.1005, 0.8298], ["O", 0.709, 0.5375, 0.8758], ["Ga", 0.7713, 0.8617, 0.8815], ["O", 0.8557, 0.1991, 0.6238], ["O", 0.3336, 0.0915, 0.9122], ["O", 0.5579, 0.2495, 0.8071], ["O", 0.0982, 0.187, 0.7068], ["Sr", 0.1814, 0.3135, 0.8343], ["Ga", 0.3188, 0.0134, 0.9464], ["O", 0.2282, 0.5198, 0.913], ["Ga", 0.5558, 0.7086, 0.8008], ["Ga", 0.0539, 0.6041, 0.7249], ["Ga", 0.3739, 0.1873, 0.7969], ["Ga", 0.3507, 0.8286, 0.6445], ["O", 0.9663, 0.534, 0.887], ["O", 0.2552, 0.0214, 0.7741], ["O", 0.7116, 0.0007, 0.8831], ["O", 0.0082, 0.4069, 0.7294], ["O", 0.0066, 0.0116, 0.9651], ["Ga", 0.361, 0.5079, 0.6529], ["Ga", 0.6772, 0.1808, 0.9473], ["O", 0.9996, 0.5058, 0.9636], ["Sr", 0.7165, 0.4601, 0.7734], ["O", 0.3016, 0.493, 0.7259], ["O", 0.6815, 0.8325, 0.6242], ["O", 0.1706, 0.3424, 0.6242], ["Ga", 0.8365, 0.7252, 0.8235], ["O", 0.8406, 0.6878, 0.9653], ["O", 0.3099, 0.31, 0.7844], ["O", 0.5077, 0.3859, 0.7374], ["O", 0.8939, 0.8969, 0.7313], ["O", 0.499, 0.0227, 0.9627], ["O", 0.6292, 0.608, 0.8201], ["O", 0.4407, 0.6126, 0.7713], ["O", 0.6563, 0.3317, 0.6235], ["Ga", 0.0216, 0.3559, 0.6448], ["O", 0.4055, 0.8865, 0.7389], ["O", 0.7075, 0.2976, 0.7257], ["O", 0.8534, 0.6807, 0.626], ["O", 0.1689, 0.8248, 0.6237], ["O", 0.4908, 0.5058, 0.9614], ["Ga", 0.7325, 0.8932, 0.7457], ["O", 0.187, 0.4747, 0.6702], ["Ga", 0.3781, 0.6891, 0.741], ["Ga", 0.8339, 0.2639, 0.7456], ["Ga", 0.1605, 0.5074, 0.9494], ["Sr", 0.1824, 0.0812, 0.6622], ["O", 0.5739, 0.7241, 0.8744], ["Ga", 0.8115, 0.2058, 0.8824], ["Sr", 0.0815, 0.1011, 0.7584], ["O", 0.6936, 0.0386, 0.8262], ["O", 0.1818, 0.8492, 0.9641], ["O", 0.4879, 0.9881, 0.6236], ["O", 0.4866, 0.9058, 0.6782], ["O", 0.7171, 0.8675, 0.7847], ["O", 0.3303, 0.1698, 0.9666], ["Ga", 0.5615, 0.8977, 0.8546], ["Ga", 0.5847, 0.8068, 0.6853], ["O", 0.8644, 0.5997, 0.7301], ["Ga", 0.1464, 0.9302, 0.8106], ["Ga", 0.2834, 0.7403, 0.8358], ["O", 0.9577, 0.8126, 0.6731], ["O", 0.3416, 0.668, 0.6252], ["O", 0.1912, 0.5529, 0.8472], ["O", 0.9684, 0.558, 0.6842]]}, "structure_after_r2scan": {"lattice_angstrom": [[9.228, 5.328, 0.0], [-9.228, 5.328, 0.0], [0.0, 0.0, 46.533]], "sites_fractional": [["Si", 0.0015, 0.5005, 0.5898], ["Si", 0.1652, 0.8306, 0.5886], ["Si", 0.9977, 0.9971, 0.5897], ["Si", 0.1682, 0.3322, 0.5887], ["Si", 0.3345, 0.6635, 0.589], ["Si", 0.3364, 0.1651, 0.5886], ["Si", 0.4988, 0.4972, 0.5876], ["Si", 0.6683, 0.8311, 0.5897], ["Si", 0.4969, 0.9947, 0.5885], ["Si", 0.6652, 0.3305, 0.5888], ["Si", 0.8347, 0.6642, 0.5897], ["Si", 0.837, 0.1694, 0.589], ["C", 0.1676, 0.6652, 0.5758], ["C", 0.3318, 0.997, 0.5753], ["C", 0.1668, 0.1641, 0.5764], ["C", 0.3334, 0.4985, 0.5751], ["C", 0.5009, 0.8302, 0.5758], ["C", 0.5007, 0.332, 0.5746], ["C", 0.6679, 0.6641, 0.5759], ["C", 0.8337, 0.0002, 0.5759], ["C", 0.6659, 0.1636, 0.5761], ["C", 0.8343, 0.498, 0.5764], ["C", 0.9994, 0.8316, 0.5757], ["C", 0.0028, 0.3354, 0.5755], ["Si", 0.1667, 0.6661, 0.535], ["Si", 0.3327, 0.9994, 0.5348], ["Si", 0.1663, 0.1659, 0.5352], ["Si", 0.3331, 0.4999, 0.5346], ["Si", 0.5004, 0.8327, 0.535], ["Si", 0.5002, 0.3331, 0.5345], ["Si", 0.6673, 0.6663, 0.5351], ["Si", 0.8333, 0.0001, 0.5352], ["Si", 0.6664, 0.1658, 0.5351], ["Si", 0.8336, 0.4998, 0.5352], ["Si", 0.9998, 0.8331, 0.535], ["Si", 0.0006, 0.3341, 0.5349], ["C", 0.1667, 0.5, 0.5214], ["C", 0.3333, 0.8333, 0.5214], ["C", 0.1667, 1.0, 0.5214], ["C", 0.3333, 0.3333, 0.5214], ["C", 0.5, 0.6667, 0.5214], ["C", 0.5, 0.1667, 0.5214], ["C", 0.6667, 0.5, 0.5214], ["C", 0.8333, 0.8333, 0.5214], ["C", 0.6667, 1.0, 0.5214], ["C", 0.8333, 0.3333, 0.5214], ["C", 0.0, 0.6667, 0.5214], ["C", 0.0, 0.1667, 0.5214], ["Si", 0.1667, 0.5, 0.4807], ["Si", 0.3333, 0.8333, 0.4807], ["Si", 0.1667, 1.0, 0.4807], ["Si", 0.3333, 0.3333, 0.4807], ["Si", 0.5, 0.6667, 0.4807], ["Si", 0.5, 0.1667, 0.4807], ["Si", 0.6667, 0.5, 0.4807], ["Si", 0.8333, 0.8333, 0.4807], ["Si", 0.6667, 1.0, 0.4807], ["Si", 0.8333, 0.3333, 0.4807], ["Si", 0.0, 0.6667, 0.4807], ["Si", 0.0, 0.1667, 0.4807], ["C", 0.1667, 0.6667, 0.4671], ["C", 0.3333, 0.0, 0.4671], ["C", 0.1667, 0.1667, 0.4671], ["C", 0.3333, 0.5, 0.4671], ["C", 0.5, 0.8333, 0.4671], ["C", 0.5, 0.3333, 0.4671], ["C", 0.6667, 0.6667, 0.4671], ["C", 0.8333, 0.0, 0.4671], ["C", 0.6667, 0.1667, 0.4671], ["C", 0.8333, 0.5, 0.4671], ["C", 0.0, 0.8333, 0.4671], ["C", 0.0, 0.3333, 0.4671], ["Si", 0.1667, 0.6667, 0.4266], ["Si", 0.3333, 0.0, 0.4266], ["Si", 0.1667, 0.1667, 0.4266], ["Si", 0.3333, 0.5, 0.4266], ["Si", 0.5, 0.8333, 0.4266], ["Si", 0.5, 0.3333, 0.4266], ["Si", 0.6667, 0.6667, 0.4266], ["Si", 0.8333, 0.0, 0.4266], ["Si", 0.6667, 0.1667, 0.4266], ["Si", 0.8333, 0.5, 0.4266], ["Si", 0.0, 0.8333, 0.4266], ["Si", 0.0, 0.3333, 0.4266], ["C", 1.0, 0.5, 0.4132], ["C", 0.1667, 0.8333, 0.4132], ["C", 0.0, 0.0, 0.4132], ["C", 0.1667, 0.3333, 0.4132], ["C", 0.3333, 0.6667, 0.4132], ["C", 0.3333, 0.1667, 0.4132], ["C", 0.5, 0.5, 0.4132], ["C", 0.6667, 0.8333, 0.4132], ["C", 0.5, 1.0, 0.4132], ["C", 0.6667, 0.3333, 0.4132], ["C", 0.8333, 0.6667, 0.4132], ["C", 0.8333, 0.1667, 0.4132], ["Si", 1.0, 0.5, 0.3725], ["Si", 0.1667, 0.8333, 0.3725], ["Si", 0.0, 0.0, 0.3725], ["Si", 0.1667, 0.3333, 0.3725], ["Si", 0.3333, 0.6667, 0.3725], ["Si", 0.3333, 0.1667, 0.3725], ["Si", 0.5, 0.5, 0.3725], ["Si", 0.6667, 0.8333, 0.3725], ["Si", 0.5, 1.0, 0.3725], ["Si", 0.6667, 0.3333, 0.3725], ["Si", 0.8333, 0.6667, 0.3725], ["Si", 0.8333, 0.1667, 0.3725], ["C", 0.1667, 0.6667, 0.3589], ["C", 0.3333, 0.0, 0.3589], ["C", 0.1667, 0.1667, 0.3589], ["C", 0.3333, 0.5, 0.3589], ["C", 0.5, 0.8333, 0.3589], ["C", 0.5, 0.3333, 0.3589], ["C", 0.6667, 0.6667, 0.3589], ["C", 0.8333, 0.0, 0.3589], ["C", 0.6667, 0.1667, 0.3589], ["C", 0.8333, 0.5, 0.3589], ["C", 0.0, 0.8333, 0.3589], ["C", 0.0, 0.3333, 0.3589], ["H", 0.1667, 0.6667, 0.3359], ["H", 0.3333, 0.0, 0.3359], ["H", 0.1667, 0.1667, 0.3359], ["H", 0.3333, 0.5, 0.3359], ["H", 0.5, 0.8333, 0.3359], ["H", 0.5, 0.3333, 0.3359], ["H", 0.6667, 0.6667, 0.3359], ["H", 0.8333, 0.0, 0.3359], ["H", 0.6667, 0.1667, 0.3359], ["H", 0.8333, 0.5, 0.3359], ["H", 0.0, 0.8333, 0.3359], ["H", 0.0, 0.3333, 0.3359], ["Si", 0.9966, 0.5008, 0.9998], ["Si", 0.1665, 0.8348, 0.9996], ["Si", 0.0034, 0.0049, 0.0001], ["Si", 0.1648, 0.3351, 0.0006], ["Si", 0.3308, 0.6671, 0.0004], ["Si", 0.3333, 0.1695, 0.0013], ["Si", 0.4971, 0.5006, 0.9969], ["Si", 0.6681, 0.8355, 0.9998], ["Si", 0.498, 0.003, 0.0], ["Si", 0.6649, 0.3349, 0.9998], ["Si", 0.8334, 0.6706, 0.0007], ["Si", 0.8322, 0.1663, 0.9997], ["C", 0.1643, 0.6671, 0.0133], ["C", 0.3328, 0.0011, 0.0139], ["C", 0.167, 0.1702, 0.0138], ["C", 0.333, 0.5016, 0.0132], ["C", 0.4997, 0.8357, 0.0121], ["C", 0.5003, 0.3369, 0.0129], ["C", 0.6641, 0.6669, 0.0129], ["C", 0.8341, 0.0015, 0.0134], ["C", 0.6654, 0.1677, 0.0133], ["C", 0.8318, 0.5019, 0.0129], ["C", 0.0012, 0.8363, 0.0136], ["C", 0.9975, 0.3343, 0.0133], ["Si", 0.1658, 0.6664, 0.0539], ["Si", 0.3334, 1.0, 0.0542], ["Si", 0.1664, 0.1673, 0.0542], ["Si", 0.3337, 0.5001, 0.0537], ["Si", 0.5001, 0.8337, 0.0537], ["Si", 0.5003, 0.3347, 0.0537], ["Si", 0.6655, 0.6661, 0.0536], ["Si", 0.8335, 0.0001, 0.054], ["Si", 0.6661, 0.1667, 0.054], ["Si", 0.8331, 0.5003, 0.0539], ["Si", 0.0004, 0.8339, 0.054], ["Si", 0.9995, 0.3334, 0.0539], ["C", 0.1667, 0.5, 0.0675], ["C", 0.3333, 0.8333, 0.0675], ["C", 0.1667, 1.0, 0.0675], ["C", 0.3333, 0.3333, 0.0675], ["C", 0.5, 0.6667, 0.0675], ["C", 0.5, 0.1667, 0.0675], ["C", 0.6667, 0.5, 0.0675], ["C", 0.8333, 0.8333, 0.0675], ["C", 0.6667, 1.0, 0.0675], ["C", 0.8333, 0.3333, 0.0675], ["C", 0.0, 0.6667, 0.0675], ["C", 0.0, 0.1667, 0.0675], ["Si", 0.1667, 0.5, 0.1082], ["Si", 0.3333, 0.8333, 0.1082], ["Si", 0.1667, 1.0, 0.1082], ["Si", 0.3333, 0.3333, 0.1082], ["Si", 0.5, 0.6667, 0.1082], ["Si", 0.5, 0.1667, 0.1082], ["Si", 0.6667, 0.5, 0.1082], ["Si", 0.8333, 0.8333, 0.1082], ["Si", 0.6667, 1.0, 0.1082], ["Si", 0.8333, 0.3333, 0.1082], ["Si", 0.0, 0.6667, 0.1082], ["Si", 0.0, 0.1667, 0.1082], ["C", 0.1667, 0.6667, 0.1218], ["C", 0.3333, 0.0, 0.1218], ["C", 0.1667, 0.1667, 0.1218], ["C", 0.3333, 0.5, 0.1218], ["C", 0.5, 0.8333, 0.1218], ["C", 0.5, 0.3333, 0.1218], ["C", 0.6667, 0.6667, 0.1218], ["C", 0.8333, 0.0, 0.1218], ["C", 0.6667, 0.1667, 0.1218], ["C", 0.8333, 0.5, 0.1218], ["C", 0.0, 0.8333, 0.1218], ["C", 0.0, 0.3333, 0.1218], ["Si", 0.1667, 0.6667, 0.1623], ["Si", 0.3333, 0.0, 0.1623], ["Si", 0.1667, 0.1667, 0.1623], ["Si", 0.3333, 0.5, 0.1623], ["Si", 0.5, 0.8333, 0.1623], ["Si", 0.5, 0.3333, 0.1623], ["Si", 0.6667, 0.6667, 0.1623], ["Si", 0.8333, 0.0, 0.1623], ["Si", 0.6667, 0.1667, 0.1623], ["Si", 0.8333, 0.5, 0.1623], ["Si", 0.0, 0.8333, 0.1623], ["Si", 0.0, 0.3333, 0.1623], ["C", 1.0, 0.5, 0.1757], ["C", 0.1667, 0.8333, 0.1757], ["C", 0.0, 0.0, 0.1757], ["C", 0.1667, 0.3333, 0.1757], ["C", 0.3333, 0.6667, 0.1757], ["C", 0.3333, 0.1667, 0.1757], ["C", 0.5, 0.5, 0.1757], ["C", 0.6667, 0.8333, 0.1757], ["C", 0.5, 1.0, 0.1757], ["C", 0.6667, 0.3333, 0.1757], ["C", 0.8333, 0.6667, 0.1757], ["C", 0.8333, 0.1667, 0.1757], ["Si", 1.0, 0.5, 0.2164], ["Si", 0.1667, 0.8333, 0.2164], ["Si", 0.0, 0.0, 0.2164], ["Si", 0.1667, 0.3333, 0.2164], ["Si", 0.3333, 0.6667, 0.2164], ["Si", 0.3333, 0.1667, 0.2164], ["Si", 0.5, 0.5, 0.2164], ["Si", 0.6667, 0.8333, 0.2164], ["Si", 0.5, 1.0, 0.2164], ["Si", 0.6667, 0.3333, 0.2164], ["Si", 0.8333, 0.6667, 0.2164], ["Si", 0.8333, 0.1667, 0.2164], ["C", 0.1667, 0.6667, 0.23], ["C", 0.3333, 0.0, 0.23], ["C", 0.1667, 0.1667, 0.23], ["C", 0.3333, 0.5, 0.23], ["C", 0.5, 0.8333, 0.23], ["C", 0.5, 0.3333, 0.23], ["C", 0.6667, 0.6667, 0.23], ["C", 0.8333, 0.0, 0.23], ["C", 0.6667, 0.1667, 0.23], ["C", 0.8333, 0.5, 0.23], ["C", 0.0, 0.8333, 0.23], ["C", 0.0, 0.3333, 0.23], ["H", 0.1667, 0.6667, 0.253], ["H", 0.3333, 0.0, 0.253], ["H", 0.1667, 0.1667, 0.253], ["H", 0.3333, 0.5, 0.253], ["H", 0.5, 0.8333, 0.253], ["H", 0.5, 0.3333, 0.253], ["H", 0.6667, 0.6667, 0.253], ["H", 0.8333, 0.0, 0.253], ["H", 0.6667, 0.1667, 0.253], ["H", 0.8333, 0.5, 0.253], ["H", 0.0, 0.8333, 0.253], ["H", 0.0, 0.3333, 0.253], ["O", 0.2062, 0.7731, 0.8049], ["O", 0.9125, 0.2349, 0.6785], ["O", 0.8626, 0.5502, 0.8241], ["Ga", 0.369, 0.4067, 0.7541], ["Ga", 0.7741, 0.4268, 0.701], ["Ga", 0.0919, 0.4573, 0.8829], ["O", 0.7369, 0.2593, 0.8521], ["O", 0.1794, 0.6234, 0.7533], ["Ga", 0.9395, 0.7635, 0.7123], ["O", 0.005, 0.5053, 0.6263], ["O", 0.36, 0.079, 0.6965], ["O", 0.9923, 0.254, 0.8785], ["Ga", 0.6944, 0.1832, 0.8146], ["Ga", 0.5419, 0.5188, 0.8604], ["O", 0.8236, 0.7944, 0.9128], ["O", 0.3212, 0.661, 0.9649], ["O", 0.6151, 0.3549, 0.678], ["Ga", 0.8918, 0.0725, 0.6975], ["Sr", 0.4339, 0.1329, 0.8692], ["O", 0.6934, 0.2139, 0.9101], ["O", 0.1214, 0.7988, 0.726], ["O", 0.3771, 0.8676, 0.8604], ["O", 0.4504, 0.7323, 0.8244], ["O", 0.6783, 0.8375, 0.9641], ["Ga", 0.8297, 0.8273, 0.6442], ["O", 0.8048, 0.064, 0.7343], ["O", 0.9534, 0.823, 0.7968], ["Ga", 0.3342, 0.8988, 0.7028], ["Ga", 0.2353, 0.8182, 0.7621], ["Ga", 0.448, 0.2768, 0.7016], ["O", 0.4814, 0.4806, 0.623], ["O", 0.988, 0.9852, 0.6251], ["O", 0.8325, 0.8532, 0.8441], ["Sr", 0.8109, 0.5201, 0.9281], ["O", 0.1594, 0.3404, 0.9652], ["O", 0.8203, 0.1599, 0.9646], ["Ga", 0.0202, 0.6743, 0.6517], ["Ga", 0.1178, 0.3516, 0.704], ["Ga", 0.8182, 0.4611, 0.859], ["O", 0.5608, 0.7518, 0.7246], ["O", 0.6702, 0.33, 0.9643], ["O", 0.3603, 0.3191, 0.6706], ["Ga", 0.8498, 0.8504, 0.9501], ["Sr", 0.2728, 0.2718, 0.9277], ["Ga", 0.8228, 0.9725, 0.8136], ["O", 0.8024, 0.271, 0.7831], ["O", 0.9826, 0.1226, 0.8018], ["O", 0.3519, 0.1706, 0.6237], ["O", 0.2114, 0.7723, 0.6736], ["Sr", 0.6604, 0.1426, 0.6577], ["O", 0.7736, 0.9095, 0.677], ["O", 0.5035, 0.6127, 0.6718], ["O", 0.3789, 0.351, 0.8663], ["Ga", 0.5046, 0.34, 0.6423], ["Sr", 0.4941, 0.6812, 0.9302], ["O", 0.2404, 0.0673, 0.8298], ["O", 0.6958, 0.5129, 0.8766], ["Ga", 0.7607, 0.8358, 0.8812], ["O", 0.8531, 0.1935, 0.6238], ["O", 0.3162, 0.0719, 0.9121], ["O", 0.5436, 0.2201, 0.807], ["O", 0.0864, 0.1611, 0.7073], ["Sr", 0.1652, 0.2834, 0.8349], ["Ga", 0.3158, 0.0048, 0.947], ["O", 0.2182, 0.502, 0.9132], ["Ga", 0.5432, 0.6791, 0.8003], ["Ga", 0.0418, 0.579, 0.724], ["Ga", 0.3594, 0.1584, 0.7974], ["Ga", 0.3455, 0.8181, 0.6441], ["O", 0.9528, 0.5076, 0.8874], ["O", 0.2444, 0.9926, 0.7742], ["O", 0.6999, 0.9741, 0.8822], ["O", 0.9958, 0.382, 0.7294], ["O", 0.0053, 0.0074, 0.9647], ["Ga", 0.3444, 0.4891, 0.6515], ["Ga", 0.6736, 0.1723, 0.9482], ["O", 0.9976, 0.5014, 0.9638], ["Sr", 0.7012, 0.4293, 0.7729], ["O", 0.2874, 0.4637, 0.7258], ["O", 0.6767, 0.825, 0.6245], ["O", 0.1702, 0.3401, 0.6243], ["Ga", 0.8238, 0.696, 0.8231], ["O", 0.8386, 0.6836, 0.9655], ["O", 0.2953, 0.2805, 0.7846], ["O", 0.4912, 0.357, 0.7375], ["O", 0.882, 0.8714, 0.7314], ["O", 0.4957, 0.0163, 0.9631], ["O", 0.6171, 0.5788, 0.8195], ["O", 0.4269, 0.5852, 0.7709], ["O", 0.6529, 0.3259, 0.6239], ["Ga", 0.0152, 0.3452, 0.6447], ["O", 0.3955, 0.8614, 0.7384], ["O", 0.6977, 0.2749, 0.726], ["O", 0.8469, 0.6709, 0.6256], ["O", 0.1658, 0.8206, 0.6244], ["O", 0.4886, 0.4987, 0.9617], ["Ga", 0.7202, 0.8681, 0.7452], ["O", 0.1751, 0.4586, 0.671], ["Ga", 0.3668, 0.6607, 0.7399], ["Ga", 0.8229, 0.2383, 0.7455], ["Ga", 0.1573, 0.5005, 0.95], ["Sr", 0.176, 0.0602, 0.6609], ["O", 0.5638, 0.6969, 0.8747], ["Ga", 0.7975, 0.1789, 0.8832], ["Sr", 0.068, 0.0698, 0.7588], ["O", 0.6749, 0.0075, 0.8255], ["O", 0.1787, 0.8421, 0.9645], ["O", 0.4823, 0.9798, 0.6237], ["O", 0.484, 0.8955, 0.678], ["O", 0.7045, 0.838, 0.7842], ["O", 0.3296, 0.1634, 0.9665], ["Ga", 0.5472, 0.8675, 0.8547], ["Ga", 0.5748, 0.7888, 0.6845], ["O", 0.8523, 0.5767, 0.7301], ["Ga", 0.1357, 0.8977, 0.8101], ["Ga", 0.2706, 0.7084, 0.8354], ["O", 0.9535, 0.7954, 0.673], ["O", 0.3359, 0.6589, 0.6249], ["O", 0.1758, 0.5227, 0.8475], ["O", 0.9553, 0.5368, 0.6842]]}, "definitions": "The barrier for holes is the channel's valence edge less the insulator's, and that for electrons is the insulator's conduction edge less the channel's. By our own rule, the glass's valence edge passes over one filled level for every 20 anions, which in oxides usually puts it 0.2 to 0.7 eV under the highest, and with nitrogen can put it further. Its conduction edge passes over up to as many empty levels that are spread over fewer than ten atoms.", "run_times": ["r²SCAN and HSE06 on the channel's crystal (8 atoms): 8 s on 16 vCPUs (Intel Xeon).", "melt, quench and vibrations of the glass with PET-MAD, 6 runs (120 atoms): 3,420 to 3,560 s each on 4 vCPUs (AMD EPYC).", "r²SCAN relaxation of the glass in the DFT code, 6 runs (120 atoms): 211 to 1,237 s each on 16 vCPUs (AMD EPYC).", "levels of the glass in the DFT code, once with HSE06 and twice with dielectric-dependent PBE0, 6 runs (120 atoms): 498 to 1,607 s each on 16 vCPUs (AMD EPYC, Intel Xeon).", "melt and quench of the insulator on the channel with PET-MAD, 10 runs (288 atoms): 855 to 1,769 s each on 16 vCPUs (AMD EPYC, Intel Xeon).", "r²SCAN relaxation of the stack in the DFT code, 10 runs (384 atoms): 223 to 893 s each on 16 vCPUs (AMD EPYC, Intel Xeon)."]}